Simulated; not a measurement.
{"formula": "C22H12N4", "space_group": "P-1", "property": "point defect", "of": {"defect": "C vacancy", "site": ["C", "2i", 0.0379, 0.715, 0.5348]}, "method": {"name": "r²SCAN+rVV10 supercell at one k-point, searched from several starting structures in PBEsol, corrected for its size, and set against HSE06's band edges", "program": "VASP 6.6.1, with our DFT code for the band edges and the permittivity, and pydefect 0.10.1 for the correction"}, "caution": "Some of these results are doubtful; see the notes after them.", "structure": {"cell": {"a": 7.247, "b": 7.76, "c": 8.064, "alpha": 84.72, "beta": 79.99, "gamma": 61.5}, "sites": [["C", "2i", 0.0041, 0.446, 0.4311], ["C", "2i", 0.0379, 0.715, 0.5348], ["C", "2i", 0.0518, 0.5041, 0.2647], ["C", "2i", 0.085, 0.7674, 0.372], ["C", "2i", 0.0907, 0.6618, 0.2362], ["C", "2i", 0.3049, 0.9452, 0.9512], ["C", "2i", 0.386, 0.8386, 0.7994], ["C", "2i", 0.3908, 0.6535, 0.8077], ["C", "2i", 0.4392, 0.1051, 0.6504], ["C", "2i", 0.4461, 0.9171, 0.6507], ["C", "2i", 0.4893, 0.1855, 0.505], ["H", "2i", 0.0312, 0.7954, 0.6406], ["H", "2i", 0.0577, 0.4215, 0.1607], ["H", "2i", 0.1208, 0.8886, 0.3461], ["H", "2i", 0.1281, 0.7045, 0.1084], ["H", "2i", 0.3935, 0.1835, 0.7671], ["H", "2i", 0.4832, 0.3277, 0.5062], ["N", "2i", 0.2327, 0.0353, 0.0741], ["N", "2i", 0.3911, 0.5035, 0.8181]], "relaxed_in": "r²SCAN+rVV10", "starting_structure": "a measured one from the Crystallography Open Database"}, "values": {"host_band_gap_eV": 1.09, "stable_charges": [0], "transition_levels": [], "formation_energy_with_fermi_level_at_valence_band_top_eV": {"+1": 0.57, "0": 0.32}, "formation_energy_with_fermi_level_in_mid_gap_eV": 0.32, "growth_for_these_energies": {"chemical_potentials_from_elements_at_0_K_eV": {"C": 0.0}, "in_equilibrium_with": ["the phases into which the crystal would decompose, in its place", "elemental C", "solid NH₃ from the Materials Project", "solid CH₄ from the Materials Project"]}}, "ground_state": {"method": "r²SCAN+rVV10", "program": "our DFT code", "energy_above_hull_meV_per_atom": 319, "magnetic_order": "none"}, "notes_on_the_results": {"notes": ["Charges from +2 to −2 were calculated, in a supercell of 114 atoms whose images lie 10.7 Å apart. There, at one mean-value k-point, away from Γ, VASP relaxed nine defect structures with PBEsol, and then, with r²SCAN+rVV10, the best at each charge that the defect held. A relaxation stops, often at its first step in the second functional, once it is predicted to gain under 4 meV more in the first or 8 meV in the second, and that gain is counted. One that runs out of steps may have up to 50 meV left. The size correction (after Kumagai and Oba) uses a static permittivity of 3.1 to 6.1 by axis. Of three sites it is on the one that is lowest at a charge of 0, by 0.02 and 1.51 eV in PBEsol. Its other charges were started only there, and on another site its levels may differ. Of the eleven sites that C has, only three were calculated.", "Aligned by the mean electrostatic potential, HSE06's valence-band top lies 0.27 eV below r²SCAN+rVV10's, and its conduction-band bottom 0.24 eV above r²SCAN+rVV10's, whose gap is 0.57 eV with the supercell's settings. Unless it is said below, a deep level stays put while those edges move, so its depth changes by that edge's shift.", "The defect is neutral at every Fermi level, with no level in the gap. No positive state was found to be stable in the gap (though the crossing (+1/0) lies only 0.25 eV inside the valence band).", "At a charge of 0, one H atom nearby moves 1.7 Å, into the empty site, and then has 1 C at 1.10 Å, while one other H atom moves 1.4 Å towards the site, and 3 atoms have between them formed 1 C–H bond of 1.10 Å and 1 C–C bond of 1.50 Å.", "By these energies the crystal can't form from H₂ and N₂ at 1000 K and 1 bar (−0.71 eV for H and −1.03 eV for N), so, of the growths that its competing phases allow, the one that needs the least of those gases is taken, whether or not it is the best. These energies put the crystal 319 meV per atom above its competing phases of other formulas, so it is taken as level with them, which narrows the chemical potentials' range or fixes them.", "No growth is in equilibrium with so unstable a crystal. Its own atoms' chemical potentials are on average 0.32 eV higher than those that are used, and one element's may be many times that, which would shift the formation energies, but not the levels.", "At a charge of +1, where it isn't stable, the last carriers may be the band's own, which only so small a cell holds near the defect. Only the nearest neighbours are listed, so longer bonds may be left out.", "The remaining notes are on the crystal's structure and ground state.", "In our tests on crystals of molecules, so narrow a gap in r²SCAN+rVV10 was typically 25 to 40% narrower than HSE06's, which may itself be too narrow."], "on_the_method": {"known_error": "This sort of defect wasn't checked systematically, but donors' levels deeper than 0.1 eV were 0.4 eV from measured ones on average, and anion vacancies' 0.6 eV; formation energies were 0.5 eV off for Schottky and Frenkel pairs, nearly all in halides, and a like calculation of neutral oxygen vacancies was 0.8 eV off."}}, "run_times": {"this_property": ["Our DFT code, r²SCAN single point, 2 runs (38 atoms): 5 s (36 k-points) and 9 s (120 k-points) on 16 vCPUs (AMD EPYC).", "Our DFT code, r²SCAN single point with band energies, 3 runs (38 atoms): from 12 s (48 k-points, bands at 4 k-points) to 20 s (64 k-points, bands at 204 k-points) on 16 vCPUs, summing to 45 s.", "Our DFT code, HSE06 single point with band energies (38 atoms, 48 k-points, bands at 2 k-points): 3.0 min on 32 vCPUs (Intel Xeon).", "Our DFT code, r²SCAN DFPT Γ-point phonons, permittivity and Born charges with their ground state (38 atoms, 120 k-points, further k-points of its own for the field's response): 5.1 min on 16 vCPUs (Intel Xeon).", "pydefect, finite-size charge corrections, 7 runs: 2 to 3 s each on 4 vCPUs (AMD EPYC), summing to 17 s.", "Its runs, timed or not, include those on the perfect crystal, and any on an element, but not those behind its hull of competing phases."]}}